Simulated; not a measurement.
{"material": "amorphous SiO₂/largely crystalline HfO₂ with an oxide layer of 75% Ga and 25% Pr", "family": "dipole layers between amorphous silica and largely crystalline hafnia", "design": {"dopant": "Ga", "codopant": "Pr", "share": 25}, "added_cations_1e14_per_cm2": {"Ga": 5.44, "Pr": 1.81}, "method": "Learned potentials made this structure. NEP89 quenched the two films, and PET-MAD relaxed them, and then, with every mass set to 25 u, melted the middle of the stack at 5000 K, held it at 3200 K for 4.5 ps, cooled it to 1400 K in 9 ps and then to 100 K, and relaxed it. r²SCAN in our DFT code at 500 eV (PAW, Γ point, dipole correction) then relaxed it for up to 12 steps, towards 0.12 eV/Å. Atoms tagged 0 stayed where the potentials put them, and those tagged 2 moved as one body. The undoped stacks' and crystalline oxides' values were calculated beforehand in our DFT code, with the same PAW files. A threshold shift is the vacuum step of a blank, which is the same stack with a layer of HfO₂, less this stack's. The learned potential is poor for open 4f shells, so it melted La in place of Pr, and only the DFT relaxation tells the two apart. There Pr is trivalent, with its 4f electrons held in the core, so their levels are left out of the gap.", "check_against_measurements": "This method missed its check: for six elements, differences between mean shifts were 0.32 V off, where 0.25 was allowed and predicting no change gives 0.44. That supports a large change's direction, and not its size. The other quantities are unchecked. No measured shift was compared for Ga. No measured shift was compared for Pr.", "limits": "There is no silicon channel, gate metal or fixed charge, and the layer was put at the interface by hand. The potentials have no explicit long-range electrostatics. PET-MAD's energies favour large dipoles more than r²SCAN's do, so it probably exaggerates differences between layers. The slab's free faces can set its gap. The melt's height is fixed by an assumed volume for each oxide, which the added thickness mostly repeats.", "note": "This is one small glass. Its step scatters from glass to glass by 0.6 to 1.2 V, depending on the layer, so only the mean of many is a prediction. A state's shares are as our DFT code divides it among the atoms, and another division would give other shares.", "caution": "Some of these results are doubtful; see the notes after them.", "zero_of_the_shifts": "The blank only adds HfO₂ to HfO₂, which should shift nothing, yet its vacuum step lies 0.26 ± 0.05 V from that of the stack with no layer, for an unknown cause. So the zero of these shifts is unsure by about that much, and those from the blank were mostly more negative than the measured ones. This layer's mean shift is negative from the blank and positive from the stack with no layer, so the calculation doesn't show which way it moves a threshold.", "threshold_shift_of_all_cells_V": {"mean": -0.034, "standard_error": 0.068, "cells": 127, "mean_from_the_stack_with_no_layer": 0.227}, "r2SCAN": {"vacuum_step_hafnia_less_silica_eV": -1.211, "slab_gap_eV": 4.001, "highest_filled_state_shares": {"Si": 0.0, "O": 0.94, "Hf": 0.06, "Pr": 0.0, "Ga": 0.0}, "lowest_empty_state_shares": {"Si": 0.03, "O": 0.58, "Hf": 0.17, "Pr": 0.01, "Ga": 0.2}, "threshold_shift_V": -0.931, "largest_force_left_eV_per_angstrom": 0.074, "dopants": {"Ga": {"effective_coordination_number": 4.41, "oxygen_bond_angstrom": 1.909, "share_of_its_oxygens_on_Si": 0.43, "share_of_its_oxygens_on_Hf": 0.61}, "Pr": {"effective_coordination_number": 6.45, "oxygen_bond_angstrom": 2.484, "share_of_its_oxygens_on_Si": 0.57, "share_of_its_oxygens_on_Hf": 0.86}}, "Si_O_Si_bridges": 39, "oxygens_on_one_Si": 18, "O_O_bonds": 0}, "structure_from_the_learned_potentials": {"cell_angstrom": [10.5, 10.5, 29.0], "elements": "Si Si O O O Si O Si Si O O Si O O Si O O O O O O Si O O Si Si Si Si O O O Si O O O O Si O Si O O O O O Si O O O Si O O Si O Si O O Si O O O Si O Si O O O O O Si O Si O Hf O Hf O O O O O O O O O Hf Hf Hf Hf O O O O O O O Hf Hf Hf O O O O O Hf Hf O O O O Hf O Hf O O O Hf O Hf Hf O Hf O O Hf O O O O Hf Hf Hf O Hf O O O O O Hf O Hf O O O Pr O Ga O O O O Pr Ga O Ga O Ga O Ga O Ga O O O", "tags": "11010011101110000100101101000010011000100000001101111100010111110011101111111111112121212122211211222122222122221212212212121221212111212111122211111111111111111111", "positions_angstrom": [[8.425, 5.239, 13.098], [5.836, 7.603, 9.632], [6.332, 1.3, 5.306], [1.695, 4.089, 12.812], [5.314, 8.679, 8.514], [4.929, 1.329, 6.16], [4.249, 2.986, 12.825], [7.37, 3.996, 10.529], [0.446, 9.304, 10.428], [9.841, 3.925, 7.033], [5.812, 4.215, 10.222], [8.488, 1.46, 11.792], [9.708, 4.251, 13.312], [1.359, 10.039, 5.553], [8.41, 9.022, 7.5], [3.289, 8.158, 5.733], [5.456, 6.79, 6.53], [7.893, 5.128, 11.566], [3.045, 9.826, 7.746], [9.927, 9.384, 7.071], [4.578, 6.616, 10.109], [8.284, 3.799, 7.495], [3.933, 1.9, 15.16], [9.978, 1.856, 11.272], [10.483, 0.13, 6.198], [9.266, 7.819, 14.396], [7.74, 1.018, 6.081], [6.879, 6.454, 7.224], [4.402, 2.863, 6.24], [0.426, 1.409, 7.068], [0.862, 2.568, 14.78], [3.821, 6.833, 6.512], [3.861, 0.31, 5.47], [3.364, 4.583, 10.953], [8.795, 1.129, 13.335], [8.003, 7.577, 6.895], [0.567, 2.962, 7.46], [3.082, 6.84, 7.991], [0.633, 1.718, 10.126], [7.867, 2.301, 7.067], [8.279, 9.181, 9.092], [9.19, 0.723, 5.327], [6.716, 6.516, 8.843], [3.444, 5.372, 5.886], [4.472, 10.071, 8.519], [1.948, 3.514, 6.885], [3.611, 5.482, 13.612], [4.189, 10.29, 10.091], [2.856, 9.693, 6.116], [8.682, 6.834, 13.221], [7.491, 2.643, 11.386], [4.452, 4.923, 9.824], [6.717, 8.235, 10.854], [7.653, 3.859, 15.676], [8.104, 3.951, 9.087], [0.556, 2.949, 9.078], [3.469, 4.04, 6.835], [9.079, 4.276, 16.493], [7.447, 10.14, 6.862], [7.716, 0.168, 11.171], [3.297, 4.259, 12.549], [2.093, 1.822, 10.762], [0.635, 4.001, 14.043], [0.352, 8.09, 13.969], [3.98, 4.497, 8.34], [5.157, 0.792, 7.694], [2.306, 7.105, 11.66], [0.882, 5.414, 14.916], [4.356, 1.567, 13.65], [7.414, 4.981, 6.799], [8.049, 9.191, 10.662], [9.55, 8.869, 11.229], [5.891, 9.02, 17.842], [0.288, 7.455, 17.61], [7.646, 1.244, 19.632], [5.942, 2.617, 20.007], [9.233, 0.018, 19.482], [3.817, 9.565, 17.916], [7.537, 5.366, 19.122], [2.364, 0.01, 20.036], [0.755, 2.277, 17.927], [7.845, 2.595, 18.16], [2.424, 9.504, 23.685], [5.843, 7.761, 20.006], [2.422, 2.82, 22.16], [2.403, 3.862, 18.594], [5.922, 8.069, 22.165], [7.326, 0.476, 14.759], [4.172, 6.665, 21.679], [5.981, 0.098, 19.234], [9.424, 9.5, 23.69], [7.672, 9.187, 21.872], [2.422, 1.444, 23.632], [2.387, 5.314, 19.976], [5.202, 7.144, 17.603], [4.174, 0.154, 23.257], [1.99, 6.885, 13.595], [6.338, 4.014, 18.55], [2.423, 6.694, 23.635], [0.672, 9.187, 21.869], [0.675, 6.666, 21.678], [2.667, 6.793, 17.833], [0.672, 3.937, 21.867], [5.922, 2.82, 22.16], [7.674, 0.153, 23.258], [2.42, 4.252, 23.686], [7.671, 6.667, 21.679], [2.787, 7.714, 15.242], [4.171, 1.416, 21.676], [7.673, 5.404, 23.258], [0.675, 1.415, 21.674], [9.423, 2.82, 22.159], [0.354, 4.9, 18.282], [5.924, 4.248, 23.689], [1.74, 10.467, 15.797], [4.172, 5.404, 23.26], [7.674, 1.416, 21.675], [2.18, 8.771, 17.055], [0.673, 5.403, 23.257], [9.423, 6.69, 23.632], [0.679, 0.948, 19.571], [4.173, 3.938, 21.872], [2.445, 7.876, 20.058], [9.423, 8.07, 22.164], [2.379, 2.524, 20.085], [4.176, 9.19, 21.868], [9.423, 1.44, 23.628], [6.318, 4.29, 16.53], [2.424, 8.07, 22.162], [3.977, 0.892, 19.55], [0.674, 0.154, 23.256], [8.7, 9.347, 14.465], [4.046, 6.696, 19.414], [4.42, 4.74, 18.62], [5.922, 9.498, 23.694], [0.719, 9.8, 18.179], [9.423, 4.25, 23.687], [9.547, 2.567, 19.997], [2.314, 1.923, 16.236], [7.822, 8.371, 18.262], [0.954, 6.644, 19.488], [5.924, 1.438, 23.627], [7.673, 3.938, 21.87], [5.92, 6.689, 23.635], [0.511, 0.079, 13.757], [0.306, 0.201, 9.569], [9.604, 8.873, 18.482], [9.546, 7.625, 19.997], [5.834, 0.92, 13.58], [1.435, 9.739, 11.668], [7.687, 2.264, 15.481], [4.146, 5.671, 16.085], [9.648, 3.363, 18.209], [3.259, 0.528, 13.047], [2.949, 0.322, 11.27], [2.594, 3.984, 16.578], [7.636, 7.078, 19.688], [7.433, 4.708, 14.283], [10.254, 5.876, 16.551], [6.461, 9.992, 16.25], [2.537, 7.227, 9.767], [9.058, 6.997, 15.745], [3.492, 1.964, 17.944], [1.019, 8.166, 9.472]]}, "structure_after_r2SCAN": {"cell_angstrom": [10.5, 10.5, 29.0], "elements": "Si Si O O O Si O Si Si O O Si O O Si O O O O O O Si O O Si Si Si Si O O O Si O O O O Si O Si O O O O O Si O O O Si O O Si O Si O O Si O O O Si O Si O O O O O Si O Si O Hf O Hf O O O O O O O O O Hf Hf Hf Hf O O O O O O O Hf Hf Hf O O O O O Hf Hf O O O O Hf O Hf O O O Hf O Hf Hf O Hf O O Hf O O O O Hf Hf Hf O Hf O O O O O Hf O Hf O O O Pr O Ga O O O O Pr Ga O Ga O Ga O Ga O Ga O O O", "tags": "11010011101110000100101101000010011000100000001101111100010111110011101111111111112121212122211211222122222122221212212212121221212111212111122211111111111111111111", "positions_angstrom": [[8.418, 5.299, 12.971], [5.84, 7.611, 9.635], [6.332, 1.3, 5.306], [1.665, 4.066, 12.702], [5.314, 8.679, 8.514], [4.929, 1.329, 6.16], [4.222, 2.966, 12.689], [7.348, 4.022, 10.501], [0.426, 9.309, 10.385], [9.841, 3.925, 7.033], [5.784, 4.194, 10.215], [8.506, 1.498, 11.753], [9.68, 4.285, 13.174], [1.359, 10.039, 5.553], [8.41, 9.022, 7.5], [3.289, 8.158, 5.733], [5.456, 6.79, 6.53], [7.873, 5.212, 11.451], [3.045, 9.826, 7.746], [9.927, 9.384, 7.071], [4.593, 6.624, 10.108], [8.284, 3.799, 7.495], [3.979, 1.956, 15.059], [10.016, 1.853, 11.265], [10.483, 0.13, 6.198], [9.249, 7.849, 14.291], [7.74, 1.018, 6.081], [6.879, 6.454, 7.224], [4.402, 2.863, 6.24], [0.426, 1.409, 7.068], [0.814, 2.557, 14.639], [3.821, 6.833, 6.512], [3.861, 0.31, 5.47], [3.314, 4.602, 10.877], [8.804, 1.168, 13.291], [8.003, 7.577, 6.895], [0.567, 2.962, 7.46], [3.082, 6.84, 7.991], [0.652, 1.71, 10.104], [7.867, 2.301, 7.067], [8.279, 9.181, 9.092], [9.19, 0.723, 5.327], [6.716, 6.516, 8.843], [3.444, 5.372, 5.886], [4.472, 10.071, 8.519], [1.948, 3.514, 6.885], [3.582, 5.456, 13.52], [4.201, 10.28, 10.088], [2.856, 9.693, 6.116], [8.696, 6.888, 13.087], [7.52, 2.697, 11.388], [4.452, 4.946, 9.808], [6.713, 8.26, 10.857], [7.592, 3.898, 15.494], [8.104, 3.951, 9.087], [0.556, 2.949, 9.078], [3.469, 4.04, 6.835], [9.033, 4.272, 16.291], [7.447, 10.14, 6.862], [7.726, 0.214, 11.124], [3.262, 4.243, 12.457], [2.123, 1.805, 10.698], [0.593, 3.998, 13.915], [0.349, 8.113, 13.931], [3.98, 4.497, 8.34], [5.157, 0.792, 7.694], [2.277, 7.088, 11.575], [0.849, 5.418, 14.779], [4.331, 1.569, 13.548], [7.414, 4.981, 6.799], [8.041, 9.217, 10.656], [9.545, 8.907, 11.224], [5.874, 9.024, 17.667], [0.264, 7.465, 17.418], [7.618, 1.244, 19.424], [5.921, 2.617, 19.799], [9.197, 0.021, 19.264], [3.803, 9.579, 17.755], [7.513, 5.361, 18.922], [2.335, 0.01, 19.826], [0.728, 2.274, 17.718], [7.811, 2.6, 17.949], [2.404, 9.497, 23.473], [5.829, 7.754, 19.802], [2.402, 2.812, 21.947], [2.383, 3.866, 18.41], [5.901, 8.061, 21.953], [7.278, 0.495, 14.604], [4.152, 6.658, 21.467], [5.972, 0.09, 19.058], [9.403, 9.493, 23.478], [7.651, 9.18, 21.66], [2.401, 1.436, 23.42], [2.362, 5.314, 19.785], [5.164, 7.171, 17.414], [4.154, 0.147, 23.045], [1.965, 6.884, 13.507], [6.311, 4.016, 18.353], [2.402, 6.687, 23.423], [0.652, 9.18, 21.657], [0.655, 6.659, 21.466], [2.643, 6.789, 17.638], [0.652, 3.93, 21.655], [5.902, 2.813, 21.948], [7.653, 0.146, 23.046], [2.4, 4.245, 23.474], [7.65, 6.66, 21.467], [2.822, 7.718, 15.089], [4.151, 1.409, 21.464], [7.652, 5.396, 23.046], [0.654, 1.408, 21.462], [9.402, 2.812, 21.947], [0.304, 4.902, 18.096], [5.903, 4.241, 23.476], [1.754, 10.476, 15.637], [4.152, 5.396, 23.048], [7.653, 1.408, 21.463], [2.175, 8.789, 16.89], [0.653, 5.396, 23.045], [9.402, 6.683, 23.42], [0.656, 0.951, 19.372], [4.152, 3.931, 21.659], [2.412, 7.88, 19.844], [9.402, 8.062, 21.951], [2.339, 2.515, 19.88], [4.155, 9.183, 21.656], [9.402, 1.432, 23.416], [6.265, 4.354, 16.346], [2.403, 8.063, 21.95], [3.956, 0.876, 19.351], [0.653, 0.147, 23.043], [8.684, 9.372, 14.345], [4.019, 6.697, 19.213], [4.399, 4.751, 18.425], [5.902, 9.49, 23.482], [0.694, 9.81, 17.984], [9.403, 4.243, 23.474], [9.52, 2.57, 19.781], [2.306, 1.932, 16.066], [7.802, 8.37, 18.062], [0.93, 6.639, 19.298], [5.903, 1.431, 23.415], [7.653, 3.931, 21.657], [5.899, 6.682, 23.422], [0.465, 0.076, 13.656], [0.293, 0.207, 9.534], [9.579, 8.877, 18.276], [9.524, 7.627, 19.79], [5.782, 0.872, 13.414], [1.431, 9.727, 11.617], [7.545, 2.308, 15.296], [4.114, 5.676, 15.938], [9.615, 3.357, 17.993], [3.185, 0.541, 13.025], [2.944, 0.305, 11.243], [2.554, 3.994, 16.402], [7.62, 7.076, 19.481], [7.393, 4.765, 14.115], [10.21, 5.88, 16.391], [6.448, 10.006, 16.09], [2.493, 7.231, 9.715], [8.99, 6.989, 15.608], [3.47, 1.974, 17.763], [0.97, 8.158, 9.431]]}, "notes_on_the_results": {"known_limit": "Where our DFT code holds a lanthanide's 4f shell in the core, it uses pslibrary's PAW files with an added f projector. That projector was set by agreement with VASP, so a repeat in VASP isn't wholly independent. "}, "run_times": ["melt and quench of 2 cells with the learned potential PET-MAD, 64 runs (164 atoms): 2,189 to 5,315 s each on 4 vCPUs (AMD EPYC, Intel Xeon).", "r²SCAN relaxation in our DFT code, 127 runs (164 atoms): 112 to 1,288 s each on 16 vCPUs (AMD EPYC, Intel Xeon).", "HSE06 single point in our DFT code, 4 runs (164 atoms): 423 to 804 s each on 16 vCPUs (AMD EPYC, Intel Xeon).", "r²SCAN relaxation in our DFT code (164 atoms): 599 s on 16 vCPUs (AMD EPYC)."]}